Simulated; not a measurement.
{"formula": "NaScS2", "space_group": "R-3m", "property": "elastic stiffness", "method": {"name": "r²SCAN, from the stresses under strains of about 1% with the atoms relaxed, at 0 K", "program": "dft", "known_error": "In our tests of r²SCAN on semiconductors and insulators without moments, the bulk modulus was typically 6% from the measured one (167 crystals), and the shear modulus 4%, mostly too high (57)."}, "notes": ["The constants are the independent ones, in Voigt's notation, with x along a and y in the plane of a and b.", "The first three moduli are a polycrystal's, as Hill's means of Reuss's and Voigt's bounds, and they give the sound speeds and the Debye temperature. The hydrostatic bulk modulus is a single crystal's, in the limit of zero pressure. The minimum conductivity is Cahill's estimate of what vibrations alone would carry in the same solid fully disordered, at high temperature, and isn't the crystal's.", "An elastically stable crystal can still have unstable vibrations.", "The remaining notes are on the crystal's structure and ground state.", "The gap in r²SCAN is typically 20 to 30% too narrow, by our tests."], "values": {"bulk_modulus_GPa": 56.8, "shear_modulus_GPa": 38.7, "young_modulus_GPa": 94.7, "poisson_ratio": 0.22, "elastically_stable": true, "elastic_constants_GPa": {"C11": 128, "C12": 32.3, "C13": 27.8, "C33": 88.7, "C44": 33.2, "C14": 7.1}, "density_g_per_cm3": 2.73, "hydrostatic_bulk_modulus_GPa": 55.9, "bulk_modulus_bounds_GPa": [55.9, 57.7], "shear_modulus_bounds_GPa": [37.6, 39.9], "universal_anisotropy_index": 0.34, "bulk_over_shear_modulus": 1.47, "young_moduli_along_x_y_z_GPa": [112, 112, 79.0], "linear_compressibilities_along_x_y_z_per_TPa": [4.82, 4.82, 8.25], "longitudinal_sound_speed_km_per_s": 6.31, "transverse_sound_speed_km_per_s": 3.77, "mean_sound_speed_km_per_s": 4.17, "debye_temperature_K": 457, "minimum_lattice_thermal_conductivity_W_per_m_K": 1.0}, "structure": {"cell": {"a": 3.76, "c": 19.697}, "sites": [["Na", "3a", 0, 0, 0], ["Sc", "3b", 0, 0, 0.5], ["S", "6c", 0, 0, 0.2391]], "relaxed_in": "r²SCAN", "starting_structure": "a calculated one from the Materials Project"}, "ground_state": {"method": "r²SCAN", "program": "dft", "energy_above_hull_meV_per_atom": 0, "magnetic_order": "none"}, "run_times": {"this_property": ["r²SCAN relaxation in a fixed cell for the elastic constants, 5 runs (4 atoms, 256 k-points): from 6 s (2 steps) to 13 s (3 steps) on 4 vCPUs (AMD EPYC), summing to 48 s."]}}